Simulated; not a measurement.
{"fragment": "AlBrI", "formula": "AlBrI", "face": "γ-TiAl(110)", "about": "Part of a network of reactions for the thermal atomic layer deposition of TiAl on itself. The slab was cut from the crystal at rev-vdW-DF2's lattice (a = 2.808, c = 4.064 Å), and is 8.4 Å thick, with its lowest 57% of atoms held and Al outermost. Its indices are those of the usual four-atom cell, whose a is √2 times that one. In rev-vdW-DF2 it had the lowest surface energy, by only 1 to 3%, of 8 endings of 5 low-index faces that aren't polar, each in its smallest cell, at chemical potentials midway between those of the film's equilibria with its two neighbouring solids. In rev-vdW-DF2's tests of this slab with Cl, CO and an adatom, a finer k-mesh than the energies' moved an energy of adsorption by up to 0.02 eV (1.3%), a wider cell (where the site was the same) by 0.02 eV (1.4%), and more held layers by 0.09 eV (6.0%), where the percentages are of those energies' mean size. The film is taken to be this form of the crystal, though it may grow in another, or be amorphous. The clean slab has no moment in rev-vdW-DF2, but r²SCAN+rVV10 has a magnetic state that is 5 meV an atom lower, which isn't used.", "method": "Plane-wave PAW DFT. rev-vdW-DF2 made the structures and vibrations, from starts that learned potentials proposed, and r²SCAN+rVV10, optB88-vdW and RPBE are single points on those structures. optB88-vdW is close kin to rev-vdW-DF2, so their agreement shows little, and RPBE has no dispersion, so it binds large fragments too weakly. A star marks what is adsorbed. Each fragment is alone in its cell on a clean face, where a film that grows is crowded and rough. Energies are electronic, with no zero-point energy unless they say so. The slab is Al48Ti36, with its lowest 48 atoms held, in a cell of 1.37 nm² by 25 Å, with a dipole correction. Its k-mesh is 2×2 shifted for structures and 3×3 for energies, which are extrapolated from a Gaussian smearing of 0.2 eV. Each energy had a search for lower electronic states. rev-vdW-DF2's also tested for a magnet, and the other methods have spin only where it found one. Free molecules and solids were relaxed in rev-vdW-DF2 too, in cells and meshes of their own, and each method has one cutoff for them and the slab. Atoms count as bonded within 1.22 times the sum of their covalent radii plus 0.1 Å, and hollows of different stacking aren't told apart. Wavenumbers are with the slab held still, so by the reduced mass the stretch of a bond to one of its atoms is too low, by up to about half where that atom is much the lighter.", "search": "The learned potential PET-MAD relaxed 112 starts, which were made by docking it at random sites. It then tried 64 changes to the lowest. Another learned potential relaxed 144 more starts. DFT relaxed 2 of the proposed structures.", "known_errors": ["Against 9 binding energies of H, O and small molecules on Ru, Rh and Ir, derived from measurements, the mean absolute error was 0.33 eV (29% of the mean size) in rev-vdW-DF2, 0.49 (43%) in r²SCAN+rVV10, 0.33 (29%) in optB88-vdW and 0.29 (25%) in RPBE. In rev-vdW-DF2, all of them were too strong. RPBE's error is mostly that of NH₃ and two alkanes, which it binds too weakly or not at all. In rev-vdW-DF2, 7 differences between them of over 0.2 eV (0.61 on average) were 25% off, and 100% had the right sign. So rev-vdW-DF2 missed our pass mark (0.2 eV and 25%, with differences under 50% off and 85% right in sign). Trends between faces are barely tested. No measured case had a halogen, a precursor or a large ligand, or was on Mo or a compound.", "In all 26 whole reactions that were checked against tabulated enthalpies (of metal halides, carbonyls and RuO₄), all four methods put the way from the gaseous precursor to the film too far uphill, by a mean 1.6 to 1.9 eV a molecule (47% to 57% of the mean size). Their spread doesn't show this error, and how it's shared among the steps is unknown.", "A random 75 early fragments were searched again, about three times as hard and from another seed. In rev-vdW-DF2 that found a state over 0.1 eV lower (3% of a mean formation energy) in 6 of them, by at most 0.8 eV. The larger ones among them had had about 50 to 65 starts on PET-MAD, where later ones have 112."], "first_starts_that_became_something_else_on_PET-MAD": {"AlI* + Br*": 3, "AlBr* + I*": 2}, "formation_energy_eV": {"reaction": "Al(solid) + HBr(g) + HI(g) → AlBrI* + H2(g)", "rev-vdW-DF2": -3.63, "r²SCAN+rVV10": -3.82, "optB88-vdW": -3.79, "RPBE": -3.02, "range": "0.80 eV, 22% of their mean size (0.19 eV without RPBE)", "signs": "agree"}, "in_rev-vdW-DF2": {"bonded": "Al to 4 Al and 1 Ti; Br to 1 Al; I to 1 Al", "bonds_to_the_slab_Å": {"Al1–Ti(s)": [2.57], "Al1–Al(s)": [2.83, 2.85, 2.86, 2.86], "Br2–Al(s)": [2.73], "I3–Al(s)": [3.0]}, "own_bonds_Å": {"Al1–Br2": 2.44, "Al1–I3": 2.64}, "bader_charge_e": -0.78, "bader_charges_e": {"Al1": 0.73, "Br2": -0.8, "I3": -0.71}, "work_function_eV": {"clean": 4.29, "with_it": 4.56}, "d_band_centre_of_the_bonded_atoms_when_clean_eV": 1.13, "largest_move_of_a_slab_atom_Å": 0.16, "wavenumbers_cm-1": "23 32 36 72 83 113 149 305 328", "structure_Å": "Al1 0.00 0.00 1.29; Br2 -1.56 1.18 2.74; I3 1.60 -1.20 3.02; Ti(s) 0.01 -0.02 -1.28; Al(s) 2.12 1.38 -0.02; Al(s) -2.15 1.39 0.08; Al(s) -2.10 -1.43 -0.02; Al(s) 2.16 -1.43 0.07"}, "run_times": ["a search for a fragment's poses with the learned potential PET-MAD (87 atoms): 412 s on 16 vCPUs (AMD EPYC).", "relaxations with a learned potential, and not DFT (87 atoms): 20 s on one shared H100.", "rev-vdW-DF2 relaxation of a slab, 3 runs (84 to 87 atoms): 24 to 174 s each on 16 vCPUs (AMD EPYC, Intel Xeon).", "rev-vdW-DF2 single point on a slab, with a search for lower electronic states, 3 runs (84 to 87 atoms): 22 to 446 s each on 16 vCPUs (AMD EPYC, Intel Xeon).", "r²SCAN+rVV10 single point on a slab, with a search for lower electronic states, 2 runs (84 to 87 atoms): 85 to 230 s each on 16 vCPUs (AMD EPYC, Intel Xeon).", "optB88-vdW single point on a slab, with a search for lower electronic states, 2 runs (84 to 87 atoms): 35 to 39 s each on 16 vCPUs (AMD EPYC).", "RPBE single point on a slab, with a search for lower electronic states, 2 runs (84 to 87 atoms): 26 to 36 s each on 16 vCPUs (AMD EPYC).", "rev-vdW-DF2 force constants of an adsorbate by finite differences in the DFT code (87 atoms): 254 s on 16 vCPUs (AMD EPYC)."]}